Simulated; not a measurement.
{"formula": "Ca4Ni2Zn3", "space_group": "C2/m", "property": "optical response and colour of a metal", "method": {"name": "r²SCAN", "program": "dft", "known_error": "In our tests on 21 metals, its reflectance near 633 nm missed the measured one by 4 percentage points in the median, but by 19 to 28 in copper, TiN and AuAl₂, and in an earlier test by 38 in VN."}, "notes": ["The spectrum is that of independent particles, without local fields or spin–orbit coupling. The free electrons' damping isn't calculated, but taken as 0.1 eV. The transitions between bands are smeared by 0.1 eV, and their lifetimes, which would smooth peaks and dips, are left out.", "A reflectance is a flat surface's at normal incidence, and the colour is that of its mirror reflection in daylight. They and ε are means over polarisations. The film is free-standing and has that mean ε, and the sunlight is AM1.5G. The sphere is far smaller than the wavelength, and a value for a range is a mean over photon energy.", "The lowest plasmon is taken as the first energy at which ε₁ rises through zero with an ε₂ under 2, or under 5 if that zero is sharp. The strongest peak of energy loss can lie far higher. Over 8 eV ε₁ often grazes zero, so the plasmon can be many eV wide, and another zero could have counted. Its energy hasn't been tested against measurement."], "structure": {"cell": {"a": 15.442, "b": 3.921, "c": 7.085, "beta": 109.49}, "sites": [["Ca", "4i", 0.2306, 0, 0.1894], ["Ca", "4i", 0.4253, 0, 0.628], ["Ni", "4i", 0.4127, 0, 0.0481], ["Zn", "2a", 0, 0, 0], ["Zn", "4i", 0.0978, 0, 0.7523]], "relaxed_in": "r²SCAN", "starting_structure": "a calculated one from the Alexandria database"}, "values": {"unscreened_plasma_energy_of_free_electrons_eV": 3.43, "least_unscreened_plasma_energy_over_polarisations_eV": 2.85, "polarisation_of_plasmon_and_onset": "in the direction in which the crystal conducts best", "lowest_plasmon_eV": 10.62, "interband_onset_eV": null, "reflectance_percent": {"450 nm": 54, "550 nm": 53, "633 nm": 60, "650 nm": 61}, "permittivity_at_633_nm": {"ε1": -6.8, "ε2": 10}, "interband_ε2": {"0.5 eV": 73, "0.75 eV": 55, "1 eV": 33, "1.25 eV": 23, "1.5 eV": 16, "2 eV": 10, "3 eV": 6.3, "5 eV": 3.4}, "plasmonic_quality_−ε1/ε2_at_633_nm": 0.65, "colour_CIELAB": {"L*": 79, "a*": 4, "b*": 0, "C*": 4}, "sunlight_absorbed_by_an_opaque_piece_percent": 36, "daylight_through_a_10_nm_film_percent": 39, "width_of_hyperbolic_range_eV": 0.0, "absorption_of_a_small_sphere_in_water_um2_per_um3": {"400 to 700 nm": 28, "700 to 1350 nm": 6.0}, "mean_interband_ε2_from_800_to_2500_nm": 38}, "ground_state": {"method": "r²SCAN", "program": "dft", "energy_above_hull_meV_per_atom": 13, "magnetic_order": "none"}, "notes_on_the_results": {"notes": ["The free electrons' plasma energy is 3.43 eV (3.9 along b, 3.5 at 30° from c and 2.8 at 50° from a). The plasmon is given for light polarised in the direction in which the crystal conducts best. With the transitions between bands, the lowest plasmon lies at 10.62 eV, where that polarisation's ε₁ rises through zero and ε₂, with the free electrons' part, is 0.67.", "For light polarised in the direction in which the crystal conducts best, the ε₂ of the transitions between bands is already over 1 at 0.3 eV, the lowest energy that is looked at, so no onset is given. A clear window, in which it stays under 1 just above the plasmon, is looked for only where the plasmon lies under 5 eV.", "At 633 nm, by axis, ε is −10 + 10i along b, −6.4 + 12i at 20° from a and −3.7 + 9.7i at 40° from c. Depending on the polarisation, the reflectance runs from 52 to 69%, a contrast of 17 points.", "The absorption of a small sphere of it in water has no strong, clear peak between 0.5 and 5 eV, but rises to 107 μm² per μm³ by 5 eV. The sphere's plasmon needs ε₁ near −3.5 and a small ε₂.", "From 0.55 eV to 0.65 eV, ε₁ is negative for one polarisation and positive for another. But to count as hyperbolic it has to be larger in size than ε₂ in both, and no such range is 0.05 eV wide. Within that stretch it comes nearest at 0.60 eV, where ε is −52 + 95i along b and 3.4 + 56i at 8° from a."]}, "run_times": {"this_property": ["r²SCAN single point with independent-particle optics (9 atoms, 360 k-points, 180-point k-mesh for the optics, 146 bands, k·p interpolation between the k-points): 49 s on 16 vCPUs (AMD EPYC)."]}}